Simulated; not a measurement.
{"material": "amorphous SiO₂/largely crystalline HfO₂ with an oxide layer of 75% La and 25% B", "family": "dipole layers between amorphous silica and largely crystalline hafnia", "design": {"dopant": "B", "codopant": "La", "share": 75}, "added_cations_1e14_per_cm2": {"B": 1.81, "La": 5.44}, "method": "Learned potentials made this structure. NEP89 quenched the two films, and PET-MAD relaxed them, and then, with every mass set to 25 u, melted the middle of the stack at 5000 K, held it at 3200 K for 4.5 ps, cooled it to 1400 K in 9 ps and then to 100 K, and relaxed it. r²SCAN at 500 eV (PAW, Γ point, dipole correction) then relaxed it for up to 12 steps, towards 0.12 eV/Å. Atoms tagged 0 stayed where the potentials put them, and those tagged 2 moved as one body. The undoped stacks' and crystalline oxides' values were calculated beforehand in the DFT code, with the same PAW files. A threshold shift is the vacuum step of a blank, which is the same stack with a layer of HfO₂, less this stack's.", "check_against_measurements": "This method missed its check: for six elements, differences between mean shifts were 0.32 V off, where 0.25 was allowed and predicting no change gives 0.44. That supports a large change's direction, and not its size. The other quantities are unchecked.", "limits": "There is no silicon channel, gate metal or fixed charge, and the layer was put at the interface by hand. The potentials have no explicit long-range electrostatics. PET-MAD's energies favour large dipoles more than r²SCAN's do, so it probably exaggerates differences between layers. The slab's free faces can set its gap. The melt's height is fixed by an assumed volume for each oxide, which the added thickness mostly repeats.", "note": "This is one small glass. Its step scatters from glass to glass by 0.6 to 1.2 V, depending on the layer, so only the mean of many is a prediction. A state's shares are as the DFT code divides it among the atoms, and another division would give other shares.", "zero_of_the_shifts": "The blank only adds HfO₂ to HfO₂, which should shift nothing, yet its vacuum step lies 0.26 ± 0.05 V from that of the stack with no layer, for an unknown cause. So the zero of these shifts is unsure by about that much, and those from the blank were mostly more negative than the measured ones.", "threshold_shift_of_all_cells_V": {"mean": -0.609, "standard_error": 0.068, "cells": 127, "mean_from_the_stack_with_no_layer": -0.345}, "r2SCAN": {"vacuum_step_hafnia_less_silica_eV": -2.086, "slab_gap_eV": 3.509, "highest_filled_state_shares": {"Si": 0.02, "O": 0.94, "Hf": 0.0, "La": 0.04, "B": 0.0}, "lowest_empty_state_shares": {"Si": 0.0, "O": 0.39, "Hf": 0.61, "La": 0.0, "B": 0.0}, "threshold_shift_V": 0.713, "largest_force_left_eV_per_angstrom": 0.106, "dopants": {"B": {"effective_coordination_number": 2.98, "oxygen_bond_angstrom": 1.379, "share_of_its_oxygens_on_Si": 0.17, "share_of_its_oxygens_on_Hf": 0.67}, "La": {"effective_coordination_number": 5.85, "oxygen_bond_angstrom": 2.459, "share_of_its_oxygens_on_Si": 0.58, "share_of_its_oxygens_on_Hf": 0.42}}, "Si_O_Si_bridges": 41, "oxygens_on_one_Si": 14, "O_O_bonds": 0}, "structure_from_the_learned_potentials": {"cell_angstrom": [10.5, 10.5, 29.0], "elements": "Si Si Si O Si O Si O O O O Si Si Si Si O O Si O Si Si O O Si O Si O O Si O O Si O Si O Si Si O Si Si Si O O O O O O O O Si O O O O Si O O O O O O O O O O O O O O O O O O Hf Hf O O O O O O O O O Hf O O O O O O O O Hf O O O Hf O Hf O O Hf O Hf Hf Hf O O O Hf O O Hf Hf O O Hf O O Hf Hf O O O Hf Hf O O Hf Hf O Hf O O O O Hf Hf O O Hf O O O O O O O O La O B La O B La O La O La O La O", "tags": "10111100011101110101110110100110100001000111000001010100100100000101011121111211211122212221211122121122112222222211222211212111121121211212122111111111111111111111", "positions_angstrom": [[4.369, 7.206, 10.498], [4.583, 10.281, 6.033], [8.252, 6.61, 11.86], [1.015, 8.932, 12.764], [10.172, 8.789, 11.849], [8.467, 3.895, 9.938], [7.96, 3.932, 8.418], [3.571, 0.845, 5.275], [2.392, 4.998, 7.537], [1.671, 2.223, 16.845], [5.693, 6.858, 9.577], [6.264, 1.693, 14.94], [2.43, 1.911, 5.792], [3.862, 10.428, 10.819], [4.93, 2.538, 10.537], [2.947, 0.571, 9.648], [4.439, 0.126, 7.636], [1.682, 3.475, 15.815], [9.932, 1.533, 7.291], [7.768, 3.621, 11.356], [9.313, 1.083, 11.237], [4.264, 8.876, 10.68], [4.771, 2.489, 8.813], [2.122, 10.006, 13.311], [6.18, 3.467, 11.034], [3.667, 1.329, 8.437], [3.108, 6.61, 9.649], [2.744, 3.464, 5.363], [8.448, 7.494, 6.589], [0.368, 3.625, 14.879], [2.901, 0.226, 12.082], [3.612, 7.319, 6.32], [4.468, 6.665, 12.002], [7.721, 10.218, 5.851], [0.664, 5.128, 5.671], [2.115, 6.365, 8.368], [6.062, 6.389, 8.058], [8.323, 2.214, 11.951], [2.249, 4.91, 5.912], [8.604, 1.15, 8.145], [9.87, 1.815, 5.687], [3.721, 3.119, 11.436], [10.459, 8.538, 10.27], [8.645, 6.698, 10.237], [9.361, 3.34, 5.35], [0.924, 1.578, 5.222], [7.606, 2.42, 7.96], [9.434, 7.773, 7.867], [8.337, 8.736, 5.549], [9.894, 7.306, 9.344], [4.711, 6.505, 7.198], [5.159, 0.927, 10.901], [7.852, 10.403, 7.464], [7.077, 7.442, 12.528], [9.651, 4.77, 6.093], [9.295, 4.494, 7.666], [0.636, 6.314, 9.038], [6.132, 10.405, 5.506], [3.072, 6.178, 5.264], [8.09, 4.982, 12.227], [4.128, 8.732, 5.734], [7.008, 7.414, 7.283], [8.808, 6.131, 5.759], [6.715, 4.896, 8.048], [2.352, 7.602, 7.329], [3.425, 6.761, 15.061], [8.712, 0.802, 5.108], [3.241, 9.241, 14.14], [2.51, 1.845, 7.419], [8.848, 0.839, 9.697], [5.905, 3.134, 14.264], [0.285, 1.647, 11.324], [8.67, 1.63, 23.819], [3.435, 6.981, 19.755], [8.599, 10.443, 19.732], [4.098, 8.637, 16.45], [4.546, 10.481, 18.175], [8.64, 3.381, 21.864], [9.717, 7.269, 17.922], [3.006, 3.204, 14.932], [0.985, 8.616, 23.892], [4.606, 8.646, 20.109], [4.627, 1.564, 20.193], [9.828, 5.105, 20.192], [4.794, 5.118, 22.349], [8.674, 8.622, 23.828], [8.637, 10.369, 21.872], [2.104, 1.625, 19.779], [5.914, 3.372, 22.052], [3.424, 1.623, 23.831], [8.643, 6.88, 21.863], [9.905, 1.59, 20.187], [0.67, 6.875, 22.063], [3.368, 3.276, 19.802], [4.723, 6.754, 18.217], [7.339, 5.104, 19.822], [3.426, 8.613, 23.819], [7.384, 6.871, 23.445], [2.054, 8.61, 19.758], [10.05, 5.126, 22.35], [7.202, 3.277, 18.043], [1.896, 4.232, 18.907], [7.378, 3.376, 23.445], [3.391, 6.852, 21.871], [8.739, 6.751, 19.763], [3.22, 10.36, 19.679], [10.05, 8.621, 22.362], [3.384, 10.375, 21.874], [3.385, 3.363, 21.865], [3.424, 5.109, 23.825], [10.051, 1.624, 22.357], [0.983, 1.624, 23.887], [0.981, 5.124, 23.883], [7.382, 10.373, 23.453], [5.667, 8.656, 17.844], [9.279, 6.156, 15.273], [0.662, 3.374, 22.066], [2.135, 10.37, 23.462], [6.235, 8.619, 23.876], [0.663, 10.371, 22.079], [8.597, 3.363, 19.63], [5.976, 5.044, 18.385], [6.229, 5.122, 23.874], [6.751, 8.404, 16.076], [8.671, 5.13, 23.816], [0.889, 8.53, 18.08], [5.967, 1.594, 18.482], [7.862, 1.683, 15.214], [9.776, 2.993, 17.984], [2.134, 6.866, 23.456], [8.141, 7.061, 16.568], [1.959, 10.343, 17.935], [4.793, 1.623, 22.355], [9.532, 8.609, 20.245], [6.231, 1.629, 23.878], [9.984, 10.265, 18.22], [7.208, 7.383, 18.556], [4.802, 8.617, 22.352], [0.603, 1.492, 18.406], [5.909, 10.373, 22.068], [7.422, 1.673, 19.95], [2.134, 3.37, 23.453], [5.916, 6.868, 22.054], [4.368, 5.143, 20.224], [5.562, 0.362, 14.27], [7.012, 10.144, 18.517], [1.762, 8.059, 16.28], [1.591, 0.723, 14.202], [1.639, 4.944, 16.653], [5.559, 1.599, 16.459], [4.361, 4.728, 13.39], [4.705, 3.402, 18.334], [1.761, 5.222, 17.995], [3.398, 0.579, 15.935], [6.987, 5.465, 16.671], [3.128, 7.794, 15.894], [1.67, 2.691, 12.686], [1.845, 6.518, 18.472], [5.493, 8.559, 13.873], [9.222, 10.101, 11.988], [0.967, 6.375, 14.336], [9.641, 7.347, 12.483], [8.596, 3.645, 15.85], [2.046, 5.006, 13.03]]}, "structure_after_r2SCAN": {"cell_angstrom": [10.5, 10.5, 29.0], "elements": "Si Si Si O Si O Si O O O O Si Si Si Si O O Si O Si Si O O Si O Si O O Si O O Si O Si O Si Si O Si Si Si O O O O O O O O Si O O O O Si O O O O O O O O O O O O O O O O O O Hf Hf O O O O O O O O O Hf O O O O O O O O Hf O O O Hf O Hf O O Hf O Hf Hf Hf O O O Hf O O Hf Hf O O Hf O O Hf Hf O O O Hf Hf O O Hf Hf O Hf O O O O Hf Hf O O Hf O O O O O O O O La O B La O B La O La O La O La O", "tags": "10111100011101110101110110100110100001000111000001010100100100000101011121111211211122212221211122121122112222222211222211212111121121211212122111111111111111111111", "positions_angstrom": [[4.386, 7.174, 10.476], [4.583, 10.281, 6.033], [8.37, 6.447, 11.801], [1.07, 8.841, 12.64], [10.19, 8.712, 11.788], [8.528, 3.819, 9.913], [7.96, 3.932, 8.418], [3.571, 0.845, 5.275], [2.392, 4.998, 7.537], [2.116, 1.965, 16.699], [5.71, 6.814, 9.581], [6.522, 1.414, 14.652], [2.43, 1.911, 5.792], [3.957, 10.387, 10.778], [5.02, 2.481, 10.493], [2.987, 0.556, 9.661], [4.439, 0.126, 7.636], [1.978, 3.192, 15.637], [9.932, 1.533, 7.291], [7.864, 3.508, 11.335], [9.352, 0.95, 11.207], [4.34, 8.839, 10.618], [4.771, 2.489, 8.813], [2.209, 9.849, 13.232], [6.27, 3.399, 11.017], [3.667, 1.329, 8.437], [3.102, 6.609, 9.649], [2.744, 3.464, 5.363], [8.448, 7.494, 6.589], [0.624, 3.212, 14.754], [3.024, 0.139, 12.069], [3.612, 7.319, 6.32], [4.478, 6.637, 11.978], [7.721, 10.218, 5.851], [0.664, 5.128, 5.671], [2.115, 6.365, 8.368], [6.062, 6.389, 8.058], [8.429, 2.119, 11.936], [2.249, 4.91, 5.912], [8.604, 1.15, 8.145], [9.87, 1.815, 5.687], [3.82, 3.045, 11.4], [10.462, 8.496, 10.211], [8.692, 6.575, 10.182], [9.361, 3.34, 5.35], [0.924, 1.578, 5.222], [7.606, 2.42, 7.96], [9.434, 7.773, 7.867], [8.337, 8.736, 5.549], [9.905, 7.255, 9.308], [4.711, 6.505, 7.198], [5.26, 0.873, 10.828], [7.852, 10.403, 7.464], [7.14, 7.197, 12.438], [9.651, 4.77, 6.093], [9.295, 4.494, 7.666], [0.643, 6.264, 9.025], [6.132, 10.405, 5.506], [3.072, 6.178, 5.264], [8.266, 4.836, 12.214], [4.128, 8.732, 5.734], [7.008, 7.414, 7.283], [8.808, 6.131, 5.759], [6.715, 4.896, 8.048], [2.352, 7.602, 7.329], [3.788, 6.468, 14.862], [8.712, 0.802, 5.108], [3.286, 8.954, 13.988], [2.51, 1.845, 7.419], [8.828, 0.782, 9.684], [6.233, 2.922, 14.091], [0.362, 1.396, 11.261], [9.07, 1.254, 23.517], [3.804, 6.609, 19.465], [8.969, 10.071, 19.433], [4.413, 8.351, 16.207], [4.907, 10.146, 17.912], [9.04, 3.005, 21.563], [10.043, 6.909, 17.631], [3.278, 2.977, 14.699], [1.386, 8.24, 23.591], [4.992, 8.266, 19.815], [5.021, 1.215, 19.913], [10.206, 4.739, 19.891], [5.194, 4.743, 22.047], [9.074, 8.247, 23.527], [9.037, 9.994, 21.571], [2.487, 1.272, 19.511], [6.314, 2.996, 21.751], [3.824, 1.247, 23.529], [9.043, 6.505, 21.561], [10.295, 1.211, 19.906], [1.07, 6.499, 21.762], [3.742, 2.917, 19.502], [5.047, 6.387, 17.904], [7.719, 4.741, 19.528], [3.826, 8.238, 23.517], [7.784, 6.496, 23.143], [2.449, 8.266, 19.516], [10.45, 4.751, 22.048], [7.55, 2.925, 17.775], [2.257, 3.915, 18.701], [7.779, 3.0, 23.143], [3.791, 6.476, 21.569], [9.108, 6.375, 19.455], [3.588, 10.009, 19.401], [10.45, 8.246, 22.06], [3.785, 10.0, 21.572], [3.786, 2.987, 21.563], [3.824, 4.734, 23.523], [10.451, 1.248, 22.055], [1.383, 1.249, 23.585], [1.381, 4.749, 23.581], [7.782, 9.998, 23.151], [6.007, 8.304, 17.585], [9.593, 5.878, 14.968], [1.062, 2.998, 21.765], [2.535, 9.994, 23.16], [6.635, 8.244, 23.575], [1.064, 9.996, 21.777], [8.969, 3.001, 19.326], [6.326, 4.679, 18.11], [6.629, 4.747, 23.572], [7.05, 8.064, 15.826], [9.071, 4.755, 23.514], [1.206, 8.187, 17.892], [6.343, 1.226, 18.201], [8.126, 1.296, 14.852], [10.126, 2.612, 17.702], [2.534, 6.49, 23.154], [8.462, 6.731, 16.28], [2.295, 9.984, 17.693], [5.194, 1.248, 22.053], [9.975, 8.233, 19.933], [6.632, 1.253, 23.576], [10.318, 9.92, 17.922], [7.537, 7.026, 18.305], [5.202, 8.242, 22.05], [0.967, 1.137, 18.144], [6.309, 9.997, 21.766], [7.82, 1.304, 19.657], [2.534, 2.994, 23.152], [6.316, 6.493, 21.752], [4.789, 4.776, 19.927], [5.681, 0.16, 13.991], [7.37, 9.778, 18.254], [2.098, 7.682, 16.118], [1.714, 0.525, 14.18], [1.924, 4.653, 16.452], [5.906, 1.276, 16.206], [4.55, 4.539, 13.27], [5.051, 3.043, 18.029], [2.059, 4.901, 17.793], [3.713, 0.311, 15.717], [7.342, 5.122, 16.41], [3.45, 7.476, 15.708], [1.763, 2.503, 12.574], [2.129, 6.186, 18.299], [5.591, 8.3, 13.7], [9.196, 9.978, 11.966], [1.236, 6.334, 14.085], [9.715, 7.248, 12.408], [8.844, 3.264, 15.518], [2.19, 4.82, 12.934]]}, "run_times": ["melt and quench of 2 cells with the learned potential PET-MAD, 64 runs (164 atoms): 2,073 to 5,187 s each on 4 vCPUs (AMD EPYC, Intel Xeon).", "r²SCAN relaxation, 127 runs (164 atoms): 141 to 1,256 s each on 16 vCPUs (AMD EPYC, Intel Xeon).", "HSE06 single point, 4 runs (164 atoms): 614 to 1,033 s each on 16 vCPUs (Intel Xeon)."]}